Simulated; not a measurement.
{"material": "amorphous Tm₀.₆Al₀.₄O₁.₅ on GaN", "family": "amorphous insulators on GaN and silicon carbide", "design": {"channel": "GaN", "host": "Tm", "guest": "Al", "share": 0.4, "nitrogen": 0}, "what": "one periodic stack of amorphous Tm₀.₆Al₀.₄O₁.₅ and GaN(0001), with two interfaces", "formula": "Al18Ga120Tm26H18N120O75", "method": "Quenched from the melt with the learned potential PET-MAD, and partly relaxed in r²SCAN (our DFT code) with the channel's inner planes held. The barriers use this stack's line-up, HSE06 edges for the channel, and dielectric-dependent PBE0 edges for the vibrating glass. The channel is two mirrored halves, whose backs are capped with hydrogen and face each other across a gap.", "check_against_measurements": {"summary": "Barriers for holes were compared with 18 photoemission values from three groups, mostly of simple oxides on GaN. A change of insulator within one group's values was 0.63 eV off, against 1.03 eV for predicting no change, but among the metal oxides alone it was hardly better than predicting no change. Barriers for electrons failed the same check (1.6 eV off, no better than no change), and oxynitrides, the interface's own dipole and the other properties are unchecked.", "properties": {"barrier for holes": {"bar": "missed, with an error in a change of 0.63 eV, where 0.5 was allowed and predicting no change gives 1.03", "least_change_taken_as_resolved": "0.65 eV"}}, "failed": {"barrier for electrons": "an error in a change of 1.63 eV, against a bar of 0.50 and 1.60 for predicting no change"}}, "known_limit": "Against 12 measured cases on GaN and SiC, ten of this method's conduction edges were within about 0.8 eV, as often high as low. MgO's was about 3 eV too low, and that of an oxide of Al and Ti 1.5 eV too high. So a change in the barrier for electrons between insulators was no better than predicting none. Where our DFT code holds a lanthanide's 4f shell in the core, it uses pslibrary's PAW files with an added f projector. That projector was set by agreement with VASP, so a repeat in VASP isn't wholly independent.", "caveats": ["The learned potential treated Tm as Lu. DFT has Tm with its 4f shell in the core, so the edges leave out any 4f levels.", "By our own rule, a cell is partly crystallised if its cations' strongest Bragg peak is over half a perfect crystal's. Glassy ones have 0.15 to 0.4 of it, and some lie between.", "The hybrid's gaps of these glasses can miss those of real films by about 2 eV either way. Silica's is 9.9 eV against a measured 8.9 (Afanas'ev and Stesmans, 2000), and MgO's barriers on GaN are 2.3 eV for holes and 0.1 for electrons, against a measured 1.2 and 2.8 (Supardan and colleagues, 2019)."], "quench_ps": 14.1, "partly_crystallised": false, "strongest_bragg_peak_of_the_cations": 0.247, "barriers_ev": {"electrons": 2.23, "holes": 0.888}, "r2scan_gap_at_one_k_point_ev": 2.276, "largest_force_left_ev_angstrom": 0.149, "structure_from_learned_potential": {"lattice_angstrom": [[9.567, 5.524, 0.0], [-9.567, 5.524, 0.0], [0.0, 0.0, 45.19]], "sites_fractional": [["Ga", 0.0019, 0.4982, 0.6208], ["Ga", 0.1726, 0.8338, 0.6185], ["Ga", 0.0035, 0.9922, 0.6185], ["Ga", 0.1741, 0.3361, 0.6209], ["Ga", 0.3404, 0.6654, 0.624], ["Ga", 0.3436, 0.1678, 0.623], ["Ga", 0.5052, 0.4984, 0.6214], ["Ga", 0.6674, 0.8329, 0.6216], ["Ga", 0.5076, 0.0035, 0.6185], ["Ga", 0.6746, 0.3386, 0.6184], ["Ga", 0.8372, 0.6663, 0.6182], ["Ga", 0.8407, 0.166, 0.6201], ["N", 0.1726, 0.6639, 0.6086], ["N", 0.3389, 0.0015, 0.6059], ["N", 0.1726, 0.1662, 0.609], ["N", 0.3379, 0.5015, 0.6068], ["N", 0.5012, 0.8311, 0.6071], ["N", 0.5037, 0.3321, 0.6062], ["N", 0.6696, 0.6684, 0.6071], ["N", 0.8364, 0.9981, 0.6064], ["N", 0.677, 0.1706, 0.6061], ["N", 0.8412, 0.502, 0.6047], ["N", 0.0056, 0.8302, 0.6042], ["N", 0.0058, 0.3334, 0.6069], ["Ga", 0.168, 0.6658, 0.5641], ["Ga", 0.3341, 0.0009, 0.5631], ["Ga", 0.1683, 0.1672, 0.564], ["Ga", 0.3341, 0.5009, 0.5638], ["Ga", 0.4995, 0.832, 0.5637], ["Ga", 0.4997, 0.333, 0.5634], ["Ga", 0.6665, 0.6669, 0.5636], ["Ga", 0.8329, 0.9993, 0.5632], ["Ga", 0.6684, 0.1674, 0.5629], ["Ga", 0.8345, 0.5001, 0.5624], ["Ga", 0.0006, 0.8328, 0.562], ["Ga", 0.0007, 0.3334, 0.5634], ["N", 0.0, 0.5, 0.5492], ["N", 0.1667, 0.8333, 0.5492], ["N", 0.0, 0.0, 0.5492], ["N", 0.1667, 0.3333, 0.5492], ["N", 0.3333, 0.6667, 0.5492], ["N", 0.3333, 0.1667, 0.5492], ["N", 0.5, 0.5, 0.5492], ["N", 0.6667, 0.8333, 0.5492], ["N", 0.5, 0.0, 0.5492], ["N", 0.6667, 0.3333, 0.5492], ["N", 0.8333, 0.6667, 0.5492], ["N", 0.8333, 0.1667, 0.5492], ["Ga", 0.0, 0.5, 0.5059], ["Ga", 0.1667, 0.8333, 0.5059], ["Ga", 0.0, 0.0, 0.5059], ["Ga", 0.1667, 0.3333, 0.5059], ["Ga", 0.3333, 0.6667, 0.5059], ["Ga", 0.3333, 0.1667, 0.5059], ["Ga", 0.5, 0.5, 0.5059], ["Ga", 0.6667, 0.8333, 0.5059], ["Ga", 0.5, 0.0, 0.5059], ["Ga", 0.6667, 0.3333, 0.5059], ["Ga", 0.8333, 0.6667, 0.5059], ["Ga", 0.8333, 0.1667, 0.5059], ["N", 0.1667, 0.6667, 0.4918], ["N", 0.3333, 1.0, 0.4918], ["N", 0.1667, 0.1667, 0.4918], ["N", 0.3333, 0.5, 0.4918], ["N", 0.5, 0.8333, 0.4918], ["N", 0.5, 0.3333, 0.4918], ["N", 0.6667, 0.6667, 0.4918], ["N", 0.8333, 1.0, 0.4918], ["N", 0.6667, 0.1667, 0.4918], ["N", 0.8333, 0.5, 0.4918], ["N", 0.0, 0.8333, 0.4918], ["N", 1.0, 0.3333, 0.4918], ["Ga", 0.1667, 0.6667, 0.4485], ["Ga", 0.3333, 1.0, 0.4485], ["Ga", 0.1667, 0.1667, 0.4485], ["Ga", 0.3333, 0.5, 0.4485], ["Ga", 0.5, 0.8333, 0.4485], ["Ga", 0.5, 0.3333, 0.4485], ["Ga", 0.6667, 0.6667, 0.4485], ["Ga", 0.8333, 1.0, 0.4485], ["Ga", 0.6667, 0.1667, 0.4485], ["Ga", 0.8333, 0.5, 0.4485], ["Ga", 0.0, 0.8333, 0.4485], ["Ga", 1.0, 0.3333, 0.4485], ["N", 0.0, 0.5, 0.4343], ["N", 0.1667, 0.8333, 0.4343], ["N", 0.0, 0.0, 0.4343], ["N", 0.1667, 0.3333, 0.4343], ["N", 0.3333, 0.6667, 0.4343], ["N", 0.3333, 0.1667, 0.4343], ["N", 0.5, 0.5, 0.4343], ["N", 0.6667, 0.8333, 0.4343], ["N", 0.5, 0.0, 0.4343], ["N", 0.6667, 0.3333, 0.4343], ["N", 0.8333, 0.6667, 0.4343], ["N", 0.8333, 0.1667, 0.4343], ["Ga", 0.0, 0.5, 0.391], ["Ga", 0.1667, 0.8333, 0.391], ["Ga", 0.0, 0.0, 0.391], ["Ga", 0.1667, 0.3333, 0.391], ["Ga", 0.3333, 0.6667, 0.391], ["Ga", 0.3333, 0.1667, 0.391], ["Ga", 0.5, 0.5, 0.391], ["Ga", 0.6667, 0.8333, 0.391], ["Ga", 0.5, 0.0, 0.391], ["Ga", 0.6667, 0.3333, 0.391], ["Ga", 0.8333, 0.6667, 0.391], ["Ga", 0.8333, 0.1667, 0.391], ["N", 0.1667, 0.6667, 0.3768], ["N", 0.3333, 1.0, 0.3768], ["N", 0.1667, 0.1667, 0.3768], ["N", 0.3333, 0.5, 0.3768], ["N", 0.5, 0.8333, 0.3768], ["N", 0.5, 0.3333, 0.3768], ["N", 0.6667, 0.6667, 0.3768], ["N", 0.8333, 1.0, 0.3768], ["N", 0.6667, 0.1667, 0.3768], ["N", 0.8333, 0.5, 0.3768], ["N", 0.0, 0.8333, 0.3768], ["N", 1.0, 0.3333, 0.3768], ["H", 0.3333, 1.0, 0.3543], ["H", 0.1667, 0.1667, 0.3543], ["H", 0.3333, 0.5, 0.3543], ["H", 0.5, 0.8333, 0.3543], ["H", 0.6667, 0.6667, 0.3543], ["H", 0.6667, 0.1667, 0.3543], ["H", 0.8333, 0.5, 0.3543], ["H", 0.0, 0.8333, 0.3543], ["H", 1.0, 0.3333, 0.3543], ["Ga", 0.0078, 0.5041, 0.9968], ["Ga", 0.1702, 0.834, 0.999], ["Ga", 0.9966, 0.9989, 0.9957], ["Ga", 0.1691, 0.3341, 0.0005], ["Ga", 0.3342, 0.6681, 0.0039], ["Ga", 0.331, 0.1643, 0.9993], ["Ga", 0.4988, 0.5004, 0.0032], ["Ga", 0.6678, 0.836, 0.0014], ["Ga", 0.4979, 0.9959, 0.002], ["Ga", 0.6644, 0.3309, 0.9998], ["Ga", 0.834, 0.6656, 0.0064], ["Ga", 0.833, 0.1727, 0.9971], ["N", 0.1659, 0.668, 0.0148], ["N", 0.3323, 0.0013, 0.0146], ["N", 0.1633, 0.1619, 0.0129], ["N", 0.3328, 0.4983, 0.0164], ["N", 0.503, 0.8328, 0.0166], ["N", 0.4974, 0.3313, 0.0141], ["N", 0.6689, 0.6687, 0.0153], ["N", 0.8354, 0.0049, 0.0123], ["N", 0.6663, 0.1669, 0.0142], ["N", 0.8363, 0.4988, 0.0129], ["N", 0.0002, 0.8353, 0.0126], ["N", 0.0001, 0.3352, 0.0127], ["Ga", 0.1658, 0.6666, 0.0576], ["Ga", 0.3333, 0.0004, 0.0575], ["Ga", 0.1663, 0.1659, 0.0567], ["Ga", 0.3326, 0.4991, 0.0587], ["Ga", 0.5005, 0.8334, 0.0588], ["Ga", 0.4993, 0.332, 0.0575], ["Ga", 0.6662, 0.6674, 0.0588], ["Ga", 0.8347, 0.0019, 0.0564], ["Ga", 0.6673, 0.1665, 0.0573], ["Ga", 0.8343, 0.4982, 0.0576], ["Ga", 0.002, 0.8361, 0.0573], ["Ga", 0.9997, 0.3335, 0.0565], ["N", 0.0, 0.5, 0.0716], ["N", 0.1667, 0.8333, 0.0716], ["N", 0.0, 0.0, 0.0716], ["N", 0.1667, 0.3333, 0.0716], ["N", 0.3333, 0.6667, 0.0716], ["N", 0.3333, 0.1667, 0.0716], ["N", 0.5, 0.5, 0.0716], ["N", 0.6667, 0.8333, 0.0716], ["N", 0.5, 0.0, 0.0716], ["N", 0.6667, 0.3333, 0.0716], ["N", 0.8333, 0.6667, 0.0716], ["N", 0.8333, 0.1667, 0.0716], ["Ga", 0.0, 0.5, 0.1149], ["Ga", 0.1667, 0.8333, 0.1149], ["Ga", 0.0, 0.0, 0.1149], ["Ga", 0.1667, 0.3333, 0.1149], ["Ga", 0.3333, 0.6667, 0.1149], ["Ga", 0.3333, 0.1667, 0.1149], ["Ga", 0.5, 0.5, 0.1149], ["Ga", 0.6667, 0.8333, 0.1149], ["Ga", 0.5, 0.0, 0.1149], ["Ga", 0.6667, 0.3333, 0.1149], ["Ga", 0.8333, 0.6667, 0.1149], ["Ga", 0.8333, 0.1667, 0.1149], ["N", 0.1667, 0.6667, 0.1291], ["N", 0.3333, 1.0, 0.1291], ["N", 0.1667, 0.1667, 0.1291], ["N", 0.3333, 0.5, 0.1291], ["N", 0.5, 0.8333, 0.1291], ["N", 0.5, 0.3333, 0.1291], ["N", 0.6667, 0.6667, 0.1291], ["N", 0.8333, 1.0, 0.1291], ["N", 0.6667, 0.1667, 0.1291], ["N", 0.8333, 0.5, 0.1291], ["N", 0.0, 0.8333, 0.1291], ["N", 1.0, 0.3333, 0.1291], ["Ga", 0.1667, 0.6667, 0.1724], ["Ga", 0.3333, 1.0, 0.1724], ["Ga", 0.1667, 0.1667, 0.1724], ["Ga", 0.3333, 0.5, 0.1724], ["Ga", 0.5, 0.8333, 0.1724], ["Ga", 0.5, 0.3333, 0.1724], ["Ga", 0.6667, 0.6667, 0.1724], ["Ga", 0.8333, 1.0, 0.1724], ["Ga", 0.6667, 0.1667, 0.1724], ["Ga", 0.8333, 0.5, 0.1724], ["Ga", 0.0, 0.8333, 0.1724], ["Ga", 1.0, 0.3333, 0.1724], ["N", 0.0, 0.5, 0.1866], ["N", 0.1667, 0.8333, 0.1866], ["N", 0.0, 0.0, 0.1866], ["N", 0.1667, 0.3333, 0.1866], ["N", 0.3333, 0.6667, 0.1866], ["N", 0.3333, 0.1667, 0.1866], ["N", 0.5, 0.5, 0.1866], ["N", 0.6667, 0.8333, 0.1866], ["N", 0.5, 0.0, 0.1866], ["N", 0.6667, 0.3333, 0.1866], ["N", 0.8333, 0.6667, 0.1866], ["N", 0.8333, 0.1667, 0.1866], ["Ga", 0.0, 0.5, 0.2299], ["Ga", 0.1667, 0.8333, 0.2299], ["Ga", 0.0, 0.0, 0.2299], ["Ga", 0.1667, 0.3333, 0.2299], ["Ga", 0.3333, 0.6667, 0.2299], ["Ga", 0.3333, 0.1667, 0.2299], ["Ga", 0.5, 0.5, 0.2299], ["Ga", 0.6667, 0.8333, 0.2299], ["Ga", 0.5, 0.0, 0.2299], ["Ga", 0.6667, 0.3333, 0.2299], ["Ga", 0.8333, 0.6667, 0.2299], ["Ga", 0.8333, 0.1667, 0.2299], ["N", 0.1667, 0.6667, 0.2441], ["N", 0.3333, 1.0, 0.2441], ["N", 0.1667, 0.1667, 0.2441], ["N", 0.3333, 0.5, 0.2441], ["N", 0.5, 0.8333, 0.2441], ["N", 0.5, 0.3333, 0.2441], ["N", 0.6667, 0.6667, 0.2441], ["N", 0.8333, 1.0, 0.2441], ["N", 0.6667, 0.1667, 0.2441], ["N", 0.8333, 0.5, 0.2441], ["N", 0.0, 0.8333, 0.2441], ["N", 1.0, 0.3333, 0.2441], ["H", 0.3333, 1.0, 0.2666], ["H", 0.1667, 0.1667, 0.2666], ["H", 0.3333, 0.5, 0.2666], ["H", 0.5, 0.8333, 0.2666], ["H", 0.6667, 0.6667, 0.2666], ["H", 0.6667, 0.1667, 0.2666], ["H", 0.8333, 0.5, 0.2666], ["H", 0.0, 0.8333, 0.2666], ["H", 1.0, 0.3333, 0.2666], ["O", 0.9003, 0.7701, 0.8719], ["O", 0.8135, 0.2683, 0.8755], ["O", 0.3749, 0.9678, 0.7056], ["Tm", 0.5756, 0.202, 0.6874], ["Al", 0.1292, 0.8998, 0.7837], ["Tm", 0.487, 0.3753, 0.865], ["O", 0.3393, 0.6786, 0.8065], ["O", 0.9656, 0.1746, 0.8366], ["Tm", 0.5046, 0.8759, 0.6887], ["O", 0.5318, 0.0234, 0.6584], ["O", 0.6262, 0.6097, 0.8779], ["O", 0.508, 0.8, 0.8576], ["Al", 0.7309, 0.2097, 0.7959], ["Al", 0.4647, 0.4004, 0.7354], ["O", 0.153, 0.3807, 0.7961], ["O", 0.4416, 0.8573, 0.7622], ["O", 0.1629, 0.8483, 0.6591], ["Tm", 0.954, 0.5897, 0.8119], ["Tm", 0.8859, 0.8826, 0.9126], ["O", 0.188, 0.3393, 0.9602], ["O", 0.8384, 0.35, 0.8191], ["O", 0.5447, 0.4588, 0.8212], ["O", 0.3347, 0.2996, 0.9022], ["O", 0.5859, 0.6713, 0.7928], ["Al", 0.026, 0.9975, 0.7298], ["O", 0.8746, 0.9757, 0.7105], ["O", 0.9071, 0.5039, 0.9001], ["Al", 0.7924, 0.5832, 0.8898], ["Al", 0.4948, 0.6559, 0.878], ["Al", 0.2787, 0.7139, 0.7731], ["O", 0.9917, 0.8816, 0.7588], ["O", 0.3546, 0.4429, 0.7147], ["O", 0.6421, 0.0702, 0.717], ["Tm", 0.7573, 0.3073, 0.9238], ["O", 0.8524, 0.6814, 0.9252], ["O", 0.2052, 0.8882, 0.8997], ["Tm", 0.0574, 0.6947, 0.9252], ["Tm", 0.9412, 0.0321, 0.7989], ["Al", 0.3509, 0.496, 0.6775], ["O", 0.6211, 0.2405, 0.7727], ["O", 0.5165, 0.5267, 0.9624], ["O", 0.9913, 0.998, 0.9543], ["Tm", 0.7199, 0.6769, 0.8335], ["Tm", 0.2641, 0.6761, 0.8523], ["Al", 0.5018, 0.6683, 0.9496], ["O", 0.1301, 0.7479, 0.8379], ["O", 0.3048, 0.0383, 0.7776], ["O", 0.7593, 0.9292, 0.7674], ["O", 0.6543, 0.82, 0.96], ["O", 0.856, 0.6986, 0.7998], ["O", 0.177, 0.3724, 0.6627], ["O", 0.6755, 0.8708, 0.6627], ["O", 0.57, 0.1065, 0.9135], ["Tm", 0.6554, 0.9973, 0.9365], ["Tm", 0.3795, 0.4966, 0.8082], ["O", 0.479, 0.9584, 0.9627], ["O", 0.8901, 0.1623, 0.6621], ["Tm", 0.4293, 0.2361, 0.8038], ["O", 0.8625, 0.4859, 0.7668], ["O", 0.084, 0.9687, 0.8147], ["O", 0.0721, 0.4621, 0.8451], ["O", 0.696, 0.3663, 0.6583], ["Tm", 0.1828, 0.3663, 0.7493], ["Tm", 0.1546, 0.1764, 0.9319], ["O", 0.4817, 0.4823, 0.6605], ["Al", 0.0061, 0.4338, 0.8825], ["Tm", 0.8364, 0.1162, 0.7378], ["Tm", 0.5727, 0.8526, 0.7999], ["Al", 0.8485, 0.9865, 0.6729], ["O", 0.7691, 0.8977, 0.8285], ["O", 0.1776, 0.8414, 0.9591], ["O", 0.2981, 0.2459, 0.8366], ["O", 0.504, 0.2661, 0.7263], ["O", 0.0549, 0.1434, 0.7502], ["Tm", 0.7586, 0.7255, 0.7632], ["Tm", 0.7355, 0.0318, 0.8583], ["Tm", 0.4577, 0.0471, 0.7481], ["O", 0.1307, 0.7382, 0.7767], ["O", 0.6408, 0.4019, 0.9006], ["O", 0.9594, 0.9327, 0.6577], ["Al", 0.9995, 0.8011, 0.6777], ["O", 0.8094, 0.1801, 0.9563], ["O", 0.3707, 0.36, 0.7694], ["O", 0.8821, 0.2132, 0.7813], ["O", 0.97, 0.6609, 0.7031], ["O", 0.6431, 0.5215, 0.743], ["O", 0.1135, 0.9572, 0.7031], ["O", 0.9744, 0.462, 0.6626], ["O", 0.5548, 0.2398, 0.8427], ["Al", 0.2638, 0.993, 0.6827], ["O", 0.7908, 0.519, 0.8507], ["O", 0.4365, 0.6357, 0.9141], ["O", 0.1652, 0.6053, 0.896], ["O", 0.0743, 0.334, 0.9017], ["O", 0.3673, 0.6643, 0.6665], ["Al", 0.997, 0.3263, 0.8161], ["O", 0.7811, 0.3925, 0.7116], ["Tm", 0.0089, 0.5424, 0.7338], ["Al", 0.7328, 0.3362, 0.8516], ["Al", 0.7003, 0.3937, 0.746], ["Tm", 0.2032, 0.5069, 0.9332], ["O", 0.0664, 0.0613, 0.8896], ["Al", 0.0109, 0.3332, 0.6774], ["Tm", 0.1549, 0.2619, 0.8655], ["O", 0.0068, 0.3351, 0.7164], ["O", 0.8577, 0.6548, 0.6581], ["O", 0.0348, 0.5229, 0.9562], ["O", 0.2095, 0.5763, 0.7475], ["O", 0.3319, 0.1649, 0.9561], ["O", 0.6534, 0.34, 0.9598], ["Al", 0.8439, 0.5058, 0.6787], ["Tm", 0.3566, 0.0004, 0.9331], ["O", 0.3503, 0.6567, 0.9643], ["Tm", 0.5002, 0.3642, 0.9363], ["Tm", 0.1079, 0.9092, 0.8597], ["O", 0.3636, 0.1496, 0.6635], ["O", 0.3558, 0.5129, 0.8571], ["O", 0.7452, 0.9479, 0.8999], ["O", 0.6415, 0.0595, 0.8168]]}, "structure_after_r2scan": {"lattice_angstrom": [[9.567, 5.524, 0.0], [-9.567, 5.524, 0.0], [0.0, 0.0, 45.19]], "sites_fractional": [["Ga", 0.998, 0.4989, 0.6212], ["Ga", 0.1682, 0.8345, 0.6189], ["Ga", 0.9983, 0.9922, 0.6187], ["Ga", 0.1697, 0.3364, 0.6213], ["Ga", 0.3366, 0.6656, 0.6242], ["Ga", 0.3393, 0.1676, 0.623], ["Ga", 0.5009, 0.498, 0.6218], ["Ga", 0.663, 0.8331, 0.6219], ["Ga", 0.5037, 0.0038, 0.619], ["Ga", 0.6712, 0.3391, 0.6185], ["Ga", 0.8333, 0.6663, 0.6179], ["Ga", 0.837, 0.1667, 0.6202], ["N", 0.1691, 0.6648, 0.6087], ["N", 0.3352, 0.0015, 0.606], ["N", 0.1683, 0.1663, 0.609], ["N", 0.3338, 0.5014, 0.6069], ["N", 0.4975, 0.8316, 0.6071], ["N", 0.5001, 0.3323, 0.6063], ["N", 0.6654, 0.6682, 0.6072], ["N", 0.8324, 0.9987, 0.6064], ["N", 0.6735, 0.1707, 0.6062], ["N", 0.8382, 0.5022, 0.6046], ["N", 0.0018, 0.8311, 0.6042], ["N", 0.0024, 0.3342, 0.6069], ["Ga", 0.1676, 0.666, 0.5643], ["Ga", 0.3337, 0.0009, 0.5633], ["Ga", 0.1678, 0.1673, 0.5643], ["Ga", 0.3336, 0.5009, 0.564], ["Ga", 0.4991, 0.8322, 0.5639], ["Ga", 0.4993, 0.3331, 0.5635], ["Ga", 0.6657, 0.6669, 0.5638], ["Ga", 0.8325, 0.9995, 0.5633], ["Ga", 0.668, 0.1674, 0.5632], ["Ga", 0.8344, 0.5003, 0.5624], ["Ga", 0.0003, 0.8329, 0.5622], ["Ga", 0.0004, 0.3336, 0.5636], ["N", 0.0, 0.5, 0.5492], ["N", 0.1667, 0.8333, 0.5492], ["N", 0.0, 0.0, 0.5492], ["N", 0.1667, 0.3333, 0.5492], ["N", 0.3333, 0.6667, 0.5492], ["N", 0.3333, 0.1667, 0.5492], ["N", 0.5, 0.5, 0.5492], ["N", 0.6667, 0.8333, 0.5492], ["N", 0.5, 0.0, 0.5492], ["N", 0.6667, 0.3333, 0.5492], ["N", 0.8333, 0.6667, 0.5492], ["N", 0.8333, 0.1667, 0.5492], ["Ga", 0.0, 0.5, 0.5059], ["Ga", 0.1667, 0.8333, 0.5059], ["Ga", 0.0, 0.0, 0.5059], ["Ga", 0.1667, 0.3333, 0.5059], ["Ga", 0.3333, 0.6667, 0.5059], ["Ga", 0.3333, 0.1667, 0.5059], ["Ga", 0.5, 0.5, 0.5059], ["Ga", 0.6667, 0.8333, 0.5059], ["Ga", 0.5, 0.0, 0.5059], ["Ga", 0.6667, 0.3333, 0.5059], ["Ga", 0.8333, 0.6667, 0.5059], ["Ga", 0.8333, 0.1667, 0.5059], ["N", 0.1667, 0.6667, 0.4918], ["N", 0.3333, 1.0, 0.4918], ["N", 0.1667, 0.1667, 0.4918], ["N", 0.3333, 0.5, 0.4918], ["N", 0.5, 0.8333, 0.4918], ["N", 0.5, 0.3333, 0.4918], ["N", 0.6667, 0.6667, 0.4918], ["N", 0.8333, 1.0, 0.4918], ["N", 0.6667, 0.1667, 0.4918], ["N", 0.8333, 0.5, 0.4918], ["N", 0.0, 0.8333, 0.4918], ["N", 1.0, 0.3333, 0.4918], ["Ga", 0.1667, 0.6667, 0.4485], ["Ga", 0.3333, 1.0, 0.4485], ["Ga", 0.1667, 0.1667, 0.4485], ["Ga", 0.3333, 0.5, 0.4485], ["Ga", 0.5, 0.8333, 0.4485], ["Ga", 0.5, 0.3333, 0.4485], ["Ga", 0.6667, 0.6667, 0.4485], ["Ga", 0.8333, 1.0, 0.4485], ["Ga", 0.6667, 0.1667, 0.4485], ["Ga", 0.8333, 0.5, 0.4485], ["Ga", 0.0, 0.8333, 0.4485], ["Ga", 1.0, 0.3333, 0.4485], ["N", 0.0, 0.5, 0.4343], ["N", 0.1667, 0.8333, 0.4343], ["N", 0.0, 0.0, 0.4343], ["N", 0.1667, 0.3333, 0.4343], ["N", 0.3333, 0.6667, 0.4343], ["N", 0.3333, 0.1667, 0.4343], ["N", 0.5, 0.5, 0.4343], ["N", 0.6667, 0.8333, 0.4343], ["N", 0.5, 0.0, 0.4343], ["N", 0.6667, 0.3333, 0.4343], ["N", 0.8333, 0.6667, 0.4343], ["N", 0.8333, 0.1667, 0.4343], ["Ga", 0.0, 0.5, 0.391], ["Ga", 0.1667, 0.8333, 0.391], ["Ga", 0.0, 0.0, 0.391], ["Ga", 0.1667, 0.3333, 0.391], ["Ga", 0.3333, 0.6667, 0.391], ["Ga", 0.3333, 0.1667, 0.391], ["Ga", 0.5, 0.5, 0.391], ["Ga", 0.6667, 0.8333, 0.391], ["Ga", 0.5, 0.0, 0.391], ["Ga", 0.6667, 0.3333, 0.391], ["Ga", 0.8333, 0.6667, 0.391], ["Ga", 0.8333, 0.1667, 0.391], ["N", 0.1667, 0.6667, 0.3768], ["N", 0.3333, 1.0, 0.3768], ["N", 0.1667, 0.1667, 0.3768], ["N", 0.3333, 0.5, 0.3768], ["N", 0.5, 0.8333, 0.3768], ["N", 0.5, 0.3333, 0.3768], ["N", 0.6667, 0.6667, 0.3768], ["N", 0.8333, 1.0, 0.3768], ["N", 0.6667, 0.1667, 0.3768], ["N", 0.8333, 0.5, 0.3768], ["N", 0.0, 0.8333, 0.3768], ["N", 1.0, 0.3333, 0.3768], ["H", 0.3333, 1.0, 0.3543], ["H", 0.1667, 0.1667, 0.3543], ["H", 0.3333, 0.5, 0.3543], ["H", 0.5, 0.8333, 0.3543], ["H", 0.6667, 0.6667, 0.3543], ["H", 0.6667, 0.1667, 0.3543], ["H", 0.8333, 0.5, 0.3543], ["H", 0.0, 0.8333, 0.3543], ["H", 1.0, 0.3333, 0.3543], ["Ga", 0.0053, 0.5053, 0.9964], ["Ga", 0.1687, 0.8347, 0.9988], ["Ga", 0.9946, 0.9991, 0.9961], ["Ga", 0.1665, 0.3352, 0.0004], ["Ga", 0.3324, 0.6688, 0.0039], ["Ga", 0.3292, 0.165, 0.9994], ["Ga", 0.4971, 0.502, 0.0032], ["Ga", 0.6666, 0.8366, 0.0009], ["Ga", 0.4953, 0.9957, 0.0019], ["Ga", 0.663, 0.3321, 0.0002], ["Ga", 0.8327, 0.6663, 0.0055], ["Ga", 0.8315, 0.1739, 0.9973], ["N", 0.1642, 0.6686, 0.0147], ["N", 0.3308, 0.002, 0.0147], ["N", 0.1618, 0.1633, 0.013], ["N", 0.3307, 0.4987, 0.0164], ["N", 0.5021, 0.8334, 0.0165], ["N", 0.4957, 0.3329, 0.0143], ["N", 0.6683, 0.6698, 0.0151], ["N", 0.8333, 0.0054, 0.0125], ["N", 0.6639, 0.1669, 0.0143], ["N", 0.8351, 0.5, 0.0132], ["N", 0.9989, 0.8357, 0.013], ["N", 0.9984, 0.3368, 0.013], ["Ga", 0.1654, 0.6666, 0.0574], ["Ga", 0.333, 0.0005, 0.0574], ["Ga", 0.1659, 0.166, 0.0565], ["Ga", 0.3321, 0.4992, 0.0585], ["Ga", 0.5006, 0.8336, 0.0585], ["Ga", 0.4989, 0.3321, 0.0574], ["Ga", 0.6663, 0.6676, 0.0585], ["Ga", 0.8342, 0.0019, 0.0563], ["Ga", 0.6668, 0.1663, 0.0571], ["Ga", 0.8344, 0.4987, 0.0573], ["Ga", 0.0017, 0.8358, 0.0571], ["Ga", 0.9994, 0.3338, 0.0564], ["N", 0.0, 0.5, 0.0716], ["N", 0.1667, 0.8333, 0.0716], ["N", 0.0, 0.0, 0.0716], ["N", 0.1667, 0.3333, 0.0716], ["N", 0.3333, 0.6667, 0.0716], ["N", 0.3333, 0.1667, 0.0716], ["N", 0.5, 0.5, 0.0716], ["N", 0.6667, 0.8333, 0.0716], ["N", 0.5, 0.0, 0.0716], ["N", 0.6667, 0.3333, 0.0716], ["N", 0.8333, 0.6667, 0.0716], ["N", 0.8333, 0.1667, 0.0716], ["Ga", 0.0, 0.5, 0.1149], ["Ga", 0.1667, 0.8333, 0.1149], ["Ga", 0.0, 0.0, 0.1149], ["Ga", 0.1667, 0.3333, 0.1149], ["Ga", 0.3333, 0.6667, 0.1149], ["Ga", 0.3333, 0.1667, 0.1149], ["Ga", 0.5, 0.5, 0.1149], ["Ga", 0.6667, 0.8333, 0.1149], ["Ga", 0.5, 0.0, 0.1149], ["Ga", 0.6667, 0.3333, 0.1149], ["Ga", 0.8333, 0.6667, 0.1149], ["Ga", 0.8333, 0.1667, 0.1149], ["N", 0.1667, 0.6667, 0.1291], ["N", 0.3333, 1.0, 0.1291], ["N", 0.1667, 0.1667, 0.1291], ["N", 0.3333, 0.5, 0.1291], ["N", 0.5, 0.8333, 0.1291], ["N", 0.5, 0.3333, 0.1291], ["N", 0.6667, 0.6667, 0.1291], ["N", 0.8333, 1.0, 0.1291], ["N", 0.6667, 0.1667, 0.1291], ["N", 0.8333, 0.5, 0.1291], ["N", 0.0, 0.8333, 0.1291], ["N", 1.0, 0.3333, 0.1291], ["Ga", 0.1667, 0.6667, 0.1724], ["Ga", 0.3333, 1.0, 0.1724], ["Ga", 0.1667, 0.1667, 0.1724], ["Ga", 0.3333, 0.5, 0.1724], ["Ga", 0.5, 0.8333, 0.1724], ["Ga", 0.5, 0.3333, 0.1724], ["Ga", 0.6667, 0.6667, 0.1724], ["Ga", 0.8333, 1.0, 0.1724], ["Ga", 0.6667, 0.1667, 0.1724], ["Ga", 0.8333, 0.5, 0.1724], ["Ga", 0.0, 0.8333, 0.1724], ["Ga", 1.0, 0.3333, 0.1724], ["N", 0.0, 0.5, 0.1866], ["N", 0.1667, 0.8333, 0.1866], ["N", 0.0, 0.0, 0.1866], ["N", 0.1667, 0.3333, 0.1866], ["N", 0.3333, 0.6667, 0.1866], ["N", 0.3333, 0.1667, 0.1866], ["N", 0.5, 0.5, 0.1866], ["N", 0.6667, 0.8333, 0.1866], ["N", 0.5, 0.0, 0.1866], ["N", 0.6667, 0.3333, 0.1866], ["N", 0.8333, 0.6667, 0.1866], ["N", 0.8333, 0.1667, 0.1866], ["Ga", 0.0, 0.5, 0.2299], ["Ga", 0.1667, 0.8333, 0.2299], ["Ga", 0.0, 0.0, 0.2299], ["Ga", 0.1667, 0.3333, 0.2299], ["Ga", 0.3333, 0.6667, 0.2299], ["Ga", 0.3333, 0.1667, 0.2299], ["Ga", 0.5, 0.5, 0.2299], ["Ga", 0.6667, 0.8333, 0.2299], ["Ga", 0.5, 0.0, 0.2299], ["Ga", 0.6667, 0.3333, 0.2299], ["Ga", 0.8333, 0.6667, 0.2299], ["Ga", 0.8333, 0.1667, 0.2299], ["N", 0.1667, 0.6667, 0.2441], ["N", 0.3333, 1.0, 0.2441], ["N", 0.1667, 0.1667, 0.2441], ["N", 0.3333, 0.5, 0.2441], ["N", 0.5, 0.8333, 0.2441], ["N", 0.5, 0.3333, 0.2441], ["N", 0.6667, 0.6667, 0.2441], ["N", 0.8333, 1.0, 0.2441], ["N", 0.6667, 0.1667, 0.2441], ["N", 0.8333, 0.5, 0.2441], ["N", 0.0, 0.8333, 0.2441], ["N", 1.0, 0.3333, 0.2441], ["H", 0.3333, 1.0, 0.2666], ["H", 0.1667, 0.1667, 0.2666], ["H", 0.3333, 0.5, 0.2666], ["H", 0.5, 0.8333, 0.2666], ["H", 0.6667, 0.6667, 0.2666], ["H", 0.6667, 0.1667, 0.2666], ["H", 0.8333, 0.5, 0.2666], ["H", 0.0, 0.8333, 0.2666], ["H", 1.0, 0.3333, 0.2666], ["O", 0.8914, 0.7759, 0.8731], ["O", 0.8087, 0.2766, 0.8757], ["O", 0.3605, 0.9654, 0.7055], ["Tm", 0.5664, 0.2065, 0.6876], ["Al", 0.1129, 0.8993, 0.7834], ["Tm", 0.4764, 0.3716, 0.866], ["O", 0.3237, 0.683, 0.8065], ["O", 0.9563, 0.1823, 0.8371], ["Tm", 0.4944, 0.8791, 0.6895], ["O", 0.5231, 0.0255, 0.6586], ["O", 0.6124, 0.6082, 0.8786], ["O", 0.49, 0.7875, 0.8559], ["Al", 0.7187, 0.2152, 0.7967], ["Al", 0.4506, 0.3987, 0.7361], ["O", 0.1416, 0.3784, 0.7967], ["O", 0.4289, 0.8614, 0.7625], ["O", 0.1529, 0.8512, 0.6591], ["Tm", 0.9419, 0.5948, 0.8123], ["Tm", 0.8702, 0.8828, 0.9133], ["O", 0.1764, 0.3395, 0.9602], ["O", 0.8285, 0.3561, 0.8194], ["O", 0.5216, 0.456, 0.8222], ["O", 0.3275, 0.3027, 0.9041], ["O", 0.5748, 0.6765, 0.7935], ["Al", 0.0126, 0.9983, 0.7297], ["O", 0.8601, 0.9755, 0.7106], ["O", 0.9019, 0.5131, 0.8992], ["Al", 0.783, 0.5886, 0.8899], ["Al", 0.4755, 0.647, 0.8776], ["Al", 0.2659, 0.7183, 0.773], ["O", 0.9767, 0.8799, 0.758], ["O", 0.3439, 0.4451, 0.7151], ["O", 0.6289, 0.0728, 0.7166], ["Tm", 0.7604, 0.3192, 0.9243], ["O", 0.8407, 0.6817, 0.9262], ["O", 0.1955, 0.8973, 0.8995], ["Tm", 0.05, 0.7021, 0.9242], ["Tm", 0.928, 0.0386, 0.7988], ["Al", 0.3427, 0.4957, 0.6779], ["O", 0.6075, 0.2419, 0.7729], ["O", 0.5095, 0.5295, 0.9627], ["O", 0.9856, 0.9958, 0.9552], ["Tm", 0.7064, 0.6808, 0.834], ["Tm", 0.2513, 0.6894, 0.8521], ["Al", 0.4954, 0.6705, 0.9491], ["O", 0.12, 0.7628, 0.8374], ["O", 0.2883, 0.038, 0.7776], ["O", 0.7445, 0.9337, 0.7677], ["O", 0.65, 0.8223, 0.9595], ["O", 0.8393, 0.6988, 0.7998], ["O", 0.1688, 0.3728, 0.6629], ["O", 0.6662, 0.8728, 0.6625], ["O", 0.5674, 0.1182, 0.9153], ["Tm", 0.6489, 0.0025, 0.9367], ["Tm", 0.3681, 0.5052, 0.808], ["O", 0.4704, 0.9564, 0.9629], ["O", 0.8829, 0.1639, 0.662], ["Tm", 0.4135, 0.2357, 0.805], ["O", 0.8501, 0.4877, 0.7673], ["O", 0.0648, 0.9681, 0.8135], ["O", 0.0621, 0.4759, 0.844], ["O", 0.6903, 0.3686, 0.6581], ["Tm", 0.1694, 0.3666, 0.7496], ["Tm", 0.1481, 0.1755, 0.9324], ["O", 0.474, 0.4826, 0.6608], ["Al", 0.9994, 0.4421, 0.8817], ["Tm", 0.8218, 0.1181, 0.7383], ["Tm", 0.5588, 0.8565, 0.8012], ["Al", 0.8387, 0.9875, 0.6731], ["O", 0.7604, 0.9035, 0.8287], ["O", 0.1738, 0.844, 0.9591], ["O", 0.2821, 0.216, 0.8415], ["O", 0.487, 0.2636, 0.7262], ["O", 0.0392, 0.1431, 0.7503], ["Tm", 0.744, 0.7283, 0.7633], ["Tm", 0.7399, 0.0457, 0.8583], ["Tm", 0.4424, 0.0499, 0.7482], ["O", 0.115, 0.7381, 0.7759], ["O", 0.6362, 0.4047, 0.9009], ["O", 0.9482, 0.9321, 0.6576], ["Al", 0.9892, 0.803, 0.6777], ["O", 0.8065, 0.1832, 0.957], ["O", 0.3563, 0.3599, 0.77], ["O", 0.8703, 0.219, 0.7815], ["O", 0.9581, 0.6643, 0.7033], ["O", 0.6281, 0.52, 0.7438], ["O", 0.1025, 0.9623, 0.7027], ["O", 0.9671, 0.4641, 0.6628], ["O", 0.5513, 0.247, 0.8421], ["Al", 0.253, 0.9956, 0.6829], ["O", 0.7787, 0.525, 0.8508], ["O", 0.4252, 0.637, 0.9141], ["O", 0.1588, 0.6129, 0.8959], ["O", 0.0636, 0.3414, 0.9011], ["O", 0.3596, 0.6639, 0.6664], ["Al", 0.9867, 0.3331, 0.816], ["O", 0.7679, 0.3955, 0.7118], ["Tm", 0.9987, 0.5482, 0.7346], ["Al", 0.7263, 0.3437, 0.8521], ["Al", 0.6894, 0.3963, 0.7469], ["Tm", 0.196, 0.5095, 0.9325], ["O", 0.0493, 0.0663, 0.8908], ["Al", 0.0028, 0.335, 0.6778], ["Tm", 0.1472, 0.2676, 0.8657], ["O", 0.9958, 0.3371, 0.7165], ["O", 0.8511, 0.6557, 0.6577], ["O", 0.025, 0.5242, 0.9558], ["O", 0.1985, 0.5782, 0.7481], ["O", 0.3283, 0.1675, 0.957], ["O", 0.6527, 0.3473, 0.9606], ["Al", 0.8354, 0.5079, 0.6789], ["Tm", 0.351, 0.0041, 0.9328], ["O", 0.3442, 0.6564, 0.9645], ["Tm", 0.4971, 0.3676, 0.9368], ["Tm", 0.0993, 0.9268, 0.8592], ["O", 0.3554, 0.1512, 0.6635], ["O", 0.3373, 0.4992, 0.8575], ["O", 0.7303, 0.9486, 0.8997], ["O", 0.635, 0.0654, 0.8179]]}, "definitions": "The barrier for holes is the channel's valence edge less the insulator's, and that for electrons is the insulator's conduction edge less the channel's. By our own rule, the glass's valence edge passes over one filled level for every 20 anions, which in oxides usually puts it 0.2 to 0.7 eV under the highest, and with nitrogen can put it further. Its conduction edge passes over up to as many empty levels that are spread over fewer than ten atoms.", "run_times": ["r²SCAN and HSE06 on the channel's crystal in our DFT code (4 atoms): 11 s on 16 vCPUs (Intel Xeon).", "melt, quench and vibrations of the glass with PET-MAD, 6 runs (105 atoms): 1,740 to 2,199 s each on 4 vCPUs (AMD EPYC).", "r²SCAN relaxation of the glass in our DFT code, 6 runs (105 atoms): 150 to 764 s each on 16 vCPUs (Intel Xeon).", "levels of the glass in our DFT code, once with HSE06 and twice with dielectric-dependent PBE0, 6 runs (105 atoms): 295 to 700 s each on 16 vCPUs (Intel Xeon).", "melt and quench of the insulator on the channel with PET-MAD, 10 runs (287 atoms): 1,107 to 1,743 s each on 16 vCPUs (AMD EPYC, Intel Xeon).", "r²SCAN relaxation of the stack in our DFT code, 10 runs (377 atoms): 542 to 1,659 s each on 16 vCPUs (Intel Xeon)."]}